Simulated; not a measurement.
{"formula": "K3Na3CuBr8", "space_group": "C2/m", "property": "band gap", "method": {"name": "HSE06, without phonons or spin–orbit coupling", "program": "dft", "known_error": "In our tests on 44 magnetic insulators of 3d metals, HSE06 missed the measured gap, mostly an edge of absorption, by 0.7 eV on average, and was usually too wide."}, "notes": ["Whether the gap is direct is judged in the zone of the magnetic cell, which is twice as large as the crystal's primitive cell and folds its bands.", "The remaining notes are on the crystal's structure and ground state.", "r²SCAN+rVV10 can choose the wrong magnetic order, or give one to a crystal that really has none."], "structure": {"cell": {"a": 14.567, "b": 8.513, "c": 8.865, "beta": 123.27}, "sites": [["K", "2a", 0, 0, 0], ["K", "4e", 0.25, 0.25, 0], ["Na", "2d", 0, 0.5, 0.5], ["Na", "4f", 0.25, 0.25, 0.5], ["Cu", "2c", 0, 0, 0.5], ["Br", "4i", 0.2006, 0, 0.6868], ["Br", "4i", 0.2594, 0, 0.2785], ["Br", "8j", 0.0092, 0.2337, 0.2926]], "relaxed_in": "r²SCAN+rVV10", "starting_structure": "a calculated one from the Alexandria database"}, "values": {"band_gap_eV": 1.87, "gap_type": "direct", "least_direct_gap_eV": 1.87, "sizes_of_the_largest_moments_within_atomic_spheres_μB": {"Cu": 0.63}}, "ground_state": {"method": "r²SCAN+rVV10", "program": "dft", "energy_above_hull_meV_per_atom": 52, "band_gap_eV": 0.43, "magnetic_order": "antiferromagnetic"}, "notes_on_the_results": {"notes": ["The remaining notes are on the crystal's structure and ground state.", "The crystal's relaxation began in space group R-3m with 15 atoms in the primitive cell, and didn't keep that symmetry.", "Against the structure on which the magnetic orders were first compared, the lowest one's relaxation shifts atoms by up to 0.19 Å."]}, "run_times": {"this_property": ["HSE06 single point with band energies (30 atoms, 9 k-points, bands at 6 k-points, spin-polarised): 1.9 min on 32 vCPUs (Intel Xeon)."]}}